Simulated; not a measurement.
{"step": "Ru(cymene)(chd)* → Ru(chd)* + cymene*", "covered_by": "O*, 8 in the cell, or 5.0 a nm²", "abbreviations": {"cymene": "p-cymene, C10H14", "chd": "1,3-cyclohexadiene, C6H8"}, "face": "Ru(0001)", "about": "Part of a network of reactions for the thermal atomic layer deposition of Ru on itself. The slab was cut from the crystal at rev-vdW-DF2's lattice (a = 2.711, c = 4.276 Å), and is 6.4 Å thick, with its lowest 50% of atoms held. In rev-vdW-DF2's tests of this slab with Cl, CO and an adatom, a finer k-mesh than the energies' moved an energy of adsorption by up to 0.01 eV (0.5%), a wider cell (where the site was the same) by 0.01 eV (0.6%), and more held layers by 0.07 eV (3.3%), where the percentages are of those energies' mean size.", "method": "Plane-wave PAW DFT in our DFT code. rev-vdW-DF2 made the structures and vibrations, from starts that learned potentials proposed, and r²SCAN+rVV10, optB88-vdW and RPBE are single points on those structures. optB88-vdW is close kin to rev-vdW-DF2, so their agreement shows little. RPBE has no dispersion, so it binds large fragments too weakly, to the slab and to each other. A star marks what is adsorbed. Energies are electronic, with no zero-point energy unless they say so. PET-MAD ran with D3 dispersion. The slab is Ru100, with its lowest 50 atoms held, in a cell of 1.59 nm² by 27.5 Å, with a dipole correction. Its k-mesh is 2×2 shifted for structures and 3×3 shifted for energies, which are extrapolated from a Gaussian smearing of 0.2 eV. Each energy had a search for lower electronic states. rev-vdW-DF2's also tested for a magnet, and the other methods have spin only where it found one. In a bond or a structure the slab's atoms are marked (s) and the layer's (l), and z is from the slab's highest atom under the layer alone. Atoms count as bonded within 1.22 times the sum of their covalent radii plus 0.1 Å, and hollows of different stacking aren't told apart. Wavenumbers are with the slab held still, so by the reduced mass the stretch of a bond to one of its atoms is too low, by up to about half where that atom is much the lighter. The layer is held still too, so the stretch of a heavy atom's bond to one of its light atoms can be several times too low. The layer's copies are spectators, and whatever the equation names is added to them. Every structure has that same count, which stay whole on the slab but are arranged anew, and its energy is taken against the layer alone, as its own search arranged it, which needn't be the lowest way. What is added can squeeze the spectators into the rest of a small cell, which can cost more than on a wide face at this coverage. Only a metal atom that is added, bare or in a complex, may bond to spectators, and not if one of its ligands is their like. Any other bond to one counts as another species, and so as another step. Whether such a layer would form, or last at a process's temperature, isn't tested here. Each reactant and product is at its lowest found, in a cell of its own with the whole layer. But Ru(cymene)(chd)* was sought by landing the free molecule, so a lower form may lie behind a barrier. A path may pass through such a form, and the values still count from the given one.", "the_layer_alone_in_rev-vdW-DF2": {"copies_by_their_bonds": {"O to 3 Ru": 8}}, "search": "The learned potential PET-MAD began 32 scans, tried tops in 176 further arrangements of the spectators, and refined the lowest. DFT tried 1 of its lowest paths, and a lower one may exist. Moves between sites, of the spectators too, are taken to be faster than the step.", "known_errors": ["Against 15 barriers of small molecules on Ru, Rh, Ir and NiAl, derived from measurements (three are those of functionals that match molecular beams, one of them RPBE), the mean absolute error was 0.41 eV (46% of the mean size) in rev-vdW-DF2, 0.50 (55%) in r²SCAN+rVV10, 0.35 (39%) in optB88-vdW and 0.16 (18%) in RPBE. On average rev-vdW-DF2 put the 7 from the gas 0.56 eV (77%) too low, the 5 splittings on the surface 0.29 eV (31%) too low and the 3 recombinations 0.28 eV (22%) too high. In rev-vdW-DF2, 29 differences between them of over 0.2 eV (0.87 on average) were 58% off, and 86% had the right sign. So rev-vdW-DF2 missed our pass mark (0.2 eV and 25%, with differences under 50% off and 85% right in sign). RPBE met it. Trends between faces are barely tested. No measured case had a halogen, a precursor or a large ligand, or was on Mo or a silicide.", "In all 26 whole reactions that were checked against tabulated enthalpies (of metal halides, carbonyls and RuO₄), all four methods put the way from the gaseous precursor to the film too far uphill, by a mean 1.6 to 1.9 eV a molecule (47% to 57% of the mean size). Their spread doesn't show this error, and how it's shared among the steps is unknown.", "That check is of clean faces. Among spectators only two values were checked, water's binding among O on Ru and CO's barrier to burning among O on Rh (with 0.44 of a layer, against the measured 0.5), and the mean absolute error was 0.18 eV (20% of the mean size) in rev-vdW-DF2, 0.33 (37%) in r²SCAN+rVV10, 0.18 (21%) in optB88-vdW and 0.27 (30%) in RPBE. These are too few for a pass.", "A lower arrangement may exist. A fragment that is no step's reactant has seldom had such a start.", "Of 161 random states and tops on covered faces, a search twice as long from another seed found one lower by over 0.1 eV for 29 (18%), by 1.12 eV at most, and only a higher one for 25. It found one for 1 of the 2 that had none.", "In 14 random cases with no spin in the narrower cells, VASP's r²SCAN+rVV10 gave the saddles' heights over their two ends within 0.008 eV of this program's on average (1.0% of their mean size), and 0.04 eV at worst."], "outcome": "The top is a saddle that was converged on DFT's forces, with a negative curvature along its mode. DFT relaxations from its two sides gave the structures before and after it. Those could stop at 0.05 eV/Å, so either may be a shelf and no true minimum. It's the highest point of a path of several stages, not all of which DFT followed.", "top_above_the_reactants_eV": {"covered": {"rev-vdW-DF2": 0.98, "r²SCAN+rVV10": 0.76, "optB88-vdW": 1.19, "RPBE": 1.99, "range": "1.23 eV, 100% of their mean size (0.43 eV without RPBE)"}}, "top_above_the_free_molecule_eV": {"covered": {"rev-vdW-DF2": -0.51, "r²SCAN+rVV10": -1.05, "optB88-vdW": -0.5, "RPBE": 2.52, "range": "3.57 eV, 312% of their mean size (0.55 eV without RPBE)", "signs": "differ, but only by RPBE's"}}, "rates": {"about": "By transition-state theory, at kT/h over the highest in free energy of the top and the two sides, with no tunnelling, diffusion or count of equivalent paths. Where two fragments meet, a constant is per site, and is to be multiplied by both coverages. The adsorbate's atoms vibrate harmonically on a rigid slab, with imaginary modes and those under 50 cm⁻¹ raised to that, which understates the entropy of what is loosely bound. They leave out the layer's own vibrations and the entropy of its arrangements. The products apart have no energy here, so no rise to them is counted.", "°C": [200, 300, 400], "forward": {"rev-vdW-DF2_zero_point_change_to_the_top_eV": -0.12, "rev-vdW-DF2_prefactor_over_the_top_at_300_°C_per_s": "4.1e+11", "log10_rate_constant_per_s": {"rev-vdW-DF2": [2.5, 4.1, 5.2], "r²SCAN+rVV10": [4.8, 6.0, 6.8], "optB88-vdW": [0.2, 2.2, 3.6], "RPBE": [-8.2, -4.8, -2.3], "range": [13.0, 10.8, 9.1], "range_without_RPBE": [4.6, 3.8, 3.2]}}, "from_the_gas": {"about": "Of an ideal gas that is trapped at every collision, and then either leaves or takes this step, on 15 sites a nm². It assumes a free way to where the path begins, which may be a ready hole in the layer, so the real chance may be orders of magnitude lower.", "collisions_per_site_and_s_at_10_Pa": [4500.0, 4100.0, 3800.0], "log10_chance_per_collision_if_the_way_in_is_free": {"rev-vdW-DF2": [-0.8, -1.8, -2.5], "r²SCAN+rVV10": [0.0, 0.0, 0.0], "optB88-vdW": [-0.9, -1.8, -2.5], "RPBE": [-33.0, -28.4, -25.2], "range": [33.0, 28.4, 25.2], "range_without_RPBE": [0.9, 1.8, 2.5]}}}, "in_rev-vdW-DF2": {"apart": {"Ru(cymene)(chd)*": "C to 1 Ru; H to 1 Ru"}, "along_the_path": {"before": {"eV_against_the_top_on_the_structures_mesh": -0.09, "parting_Ru1–C9_Å": 2.27, "bonded": "C to 1 Ru (×5); H to 1 Ru"}, "top": {"eV_against_the_top_on_the_structures_mesh": 0.0, "parting_Ru1–C9_Å": 2.4, "bonded": "C to 1 Ru (×5); H to 1 Ru"}, "after": {"eV_against_the_top_on_the_structures_mesh": -2.05, "parting_Ru1–C9_Å": 4.61, "bonded": "Ru to 2 Ru; C to 1 Ru (×5); H to 1 Ru; Ru to a spectator's O (×2)"}}, "at_the_top": {"bonds_to_the_slab_Å": {"C6–Ru(s)": [2.17], "C7–Ru(s)": [2.44], "C9–Ru(s)": [2.23], "H13–Ru(s)": [1.96], "C22–Ru(s)": [2.19], "C24–Ru(s)": [2.47]}, "own_bonds_Å": {"C2–C6": 1.5, "C6–C7": 1.44, "Ru1–C9": 2.4, "C7–C9": 1.46, "Ru1–H10": 1.94, "C9–C11": 1.44, "C11–C12": 1.52, "C12–H13": 1.15, "C12–C14": 1.53, "Ru1–C18": 2.54, "C12–C18": 1.53, "Ru1–H19": 1.93, "C18–H19": 1.14, "C11–C22": 1.44, "C6–C24": 1.44, "C22–C24": 1.45, "Ru1–C26": 2.1, "Ru1–C28": 2.1, "C26–C28": 1.44, "Ru1–C30": 2.14, "C28–C30": 1.43, "C30–C32": 1.52, "C32–C35": 1.54, "Ru1–C38": 2.12, "C26–C38": 1.44, "C35–C38": 1.51}, "bader_charge_e": 0.12, "bader_charges_e": {"Ru1": 0.56, "C2": 0.03, "C6": -0.07, "C7": -0.12, "C9": -0.21, "C11": -0.06, "C12": 0.04, "C14": 0.02, "C18": -0.06, "C22": -0.11, "C24": -0.13, "C26": -0.11, "C28": -0.09, "C30": -0.1, "C32": 0.06, "C35": 0.05, "C38": -0.08}, "work_function_eV": {"the_layer_alone": 5.69, "with_it": 4.18}, "moment_of_the_cell_μB": 0.51, "wavenumbers_cm-1": "53i 36 49 61 73 76 94 98 104 126 139 170 193 215 219 245 252 265 281 300 341 373 386 399 418 427 451 456 471 494 508 538 563 567 599 626 654 741 776 784 815 819 827 839 851 858 863 867 887 904 927 933 946 982 992 994 998 1000 1009 1023 1046 1049 1073 1081 1098 1123 1137 1144 1160 1174 1212 1220 1245 1257 1282 1295 1312 1317 1345 1357 1359 1365 1380 1387 1401 1408 1414 1416 1421 1431 1433 1435 1447 1460 1527 2307 2485 2642 2899 2899 2913 2916 2921 2937 2945 2946 2968 2973 2994 3007 3009 3011 3019 3029 3071 3083 3089", "to_the_nearest_spectators_Å": ["H31–O(l) 2.40", "H5–O(l) 2.66", "H3–O(l) 2.69"]}}, "notes": ["The clean face's top is no saddle.", "In RPBE the reactant lies above the free molecule at this structure, so barriers and rates from that state mean little there."], "doubts": ["The barrier to getting through the layer from the gas has no estimate here, and may be what limits this step."], "run_times": ["a search for a fragment's layers with the learned potential PET-MAD (137 atoms): 3,325 s on 16 vCPUs (AMD EPYC).", "anneals by molecular dynamics, and relaxations with a learned potential, and not DFT (108 atoms): 91 s on one shared H100.", "relaxations with a learned potential, and not DFT (108 atoms): 1 s on one shared H100.", "rev-vdW-DF2 relaxation of a slab in our DFT code, 4 runs (108 atoms): 76 to 169 s each on 16 vCPUs (AMD EPYC).", "rev-vdW-DF2 single point on a slab in our DFT code, with a search for lower electronic states, 3 runs (108 atoms): 48 to 780 s each on 16 vCPUs (AMD EPYC).", "a search for a fragment's poses with the learned potential PET-MAD (139 atoms): 688 s on 16 vCPUs (AMD EPYC).", "a search for a step's saddles with the learned potential PET-MAD, 2 runs (139 to 147 atoms): 3,392 to 7,101 s each on 16 vCPUs (AMD EPYC).", "a search for a fragment's poses among spectators with the learned potential PET-MAD (147 atoms): 598 s on 16 vCPUs (Intel Xeon).", "rev-vdW-DF2 search for a saddle and its ends in our DFT code, with the learned potential PET-MAD choosing the steps (147 atoms): 7,555 s on 16 vCPUs (AMD EPYC).", "r²SCAN+rVV10 single point on a slab in our DFT code, with a search for lower electronic states (108 atoms): 284 s on 16 vCPUs (AMD EPYC).", "optB88-vdW single point on a slab in our DFT code, with a search for lower electronic states (108 atoms): 93 s on 16 vCPUs (AMD EPYC).", "RPBE single point on a slab in our DFT code, with a search for lower electronic states (108 atoms): 75 s on 16 vCPUs (AMD EPYC).", "rev-vdW-DF2 single point on a slab in our DFT code, with a search for lower electronic states (147 atoms): 521 s on 32 vCPUs (Intel Xeon).", "r²SCAN+rVV10 single point on a slab in our DFT code, with a search for lower electronic states (147 atoms): 3,019 s on 32 vCPUs (Intel Xeon).", "optB88-vdW single point on a slab in our DFT code, with a search for lower electronic states (147 atoms): 580 s on 32 vCPUs (AMD EPYC).", "RPBE single point on a slab in our DFT code, with a search for lower electronic states (147 atoms): 290 s on 32 vCPUs (AMD EPYC).", "rev-vdW-DF2 force constants of an adsorbate by finite differences in our DFT code, 7 runs (147 atoms): 2,969 to 5,331 s each on 16 vCPUs (AMD EPYC, Intel Xeon)."]}